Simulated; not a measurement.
{"formula": "K3Ca2NpSe6", "space_group": "C2/m", "property": "refractive index and optical absorption", "method": {"name": "r²SCAN+rVV10 by independent particles, moved to HSE06's gap, without excitons, local fields, phonons or spin–orbit coupling", "program": "dft", "known_error": "We have no test on magnets, and in our tests on 54 other crystals with direct gaps over 1.2 eV, it missed the refractive index measured below the gap by 3% on average."}, "notes": ["Spin–orbit coupling, which is left out, splits a partly filled f shell, and may change the gap and this spectrum markedly.", "The onsets share the error of HSE06's gap. We have no test on such magnets, and in our tests on four magnetic dioxides of actinides HSE06 missed the measured gap by 0.3 eV on average.", "The remaining notes are on the crystal's structure and ground state.", "A partly filled 5f shell has several states in r²SCAN, and a calculation can end in one that is up to 0.1 eV per atom above the lowest, with another gap and another ranking of the magnetic orders.", "The ground state's moments on neptunium are the spins alone, without the orbital moments that spin–orbit coupling brings. The real moments on neptunium, and their order, may be quite different, or they may vanish.", "r²SCAN puts the filled 5f levels of neptunium too high and the empty ones too low, so the real gap may be much wider than r²SCAN's.", "r²SCAN+rVV10 can choose the wrong magnetic order, or give one to a crystal that really has none."], "caution": "Some of these results are doubtful; see the notes after them.", "structure": {"cell": {"a": 7.295, "b": 12.642, "c": 7.943, "beta": 107.83}, "sites": [["K", "2a", 0, 0, 0], ["K", "4g", 0, 0.3277, 0], ["Ca", "4h", 0, 0.1663, 0.5], ["Np", "2d", 0, 0.5, 0.5], ["Se", "4i", 0.2575, 0, 0.7096], ["Se", "8j", 0.2265, 0.3428, 0.7084]], "relaxed_in": "r²SCAN+rVV10", "starting_structure": "a calculated one from the Alexandria database"}, "values": {"refractive_index_at_long_wavelengths": 2.35, "electronic_permittivity": 5.53, "refractive_index_at_589_nm": 2.7, "refractive_index_at_589_nm_by_polarisation": {"at 16° from a": 2.38, "at 34° from c": 2.47, "along b": 3.29}, "birefringence_at_long_wavelengths": 0.16, "birefringence_at_589_nm": 0.914, "abbe_number": null, "onset_of_direct_absorption_at_1_per_μm_eV": 1.75, "onset_above_band_gap_eV": 0.37, "onset_of_direct_absorption_at_10_per_μm_eV": 2.05, "direct_absorption_at_589_nm_per_μm": 12, "efficiency_of_an_ideal_solar_cell_0.5_μm_thick_by_direct_absorption_percent": 21.8}, "ground_state": {"method": "r²SCAN+rVV10", "program": "dft", "energy_above_hull_meV_per_atom": 24, "magnetic_order": "antiferromagnetic"}, "notes_on_the_results": {"notes": ["Every transition is moved up by 0.76 eV, which makes the least direct gap 1.47 eV, as in HSE06. The band gap in HSE06 is 1.38 eV, and without phonons nothing is absorbed between the two.", "The transition across r²SCAN+rVV10's least direct gap is forbidden or nearly so: its Kane energy 2|p|²/m is under 0.01 eV. The first transition at that point whose mean Kane energy is 1 eV or more lies 2.67 eV higher.", "Some polarisation reaches 1 per μm at 1.72 eV, and at 1.93 eV all of them do, a spread of 0.21 eV. The first polarisation lies at 36° from a and the last at 34° from c, 2° apart.", "Up to 8 eV, the mean ε₂, smoothed by 0.1 eV, has peaks of 3.6 at 2.3 eV, 3.7 at 3.1 eV, 3.2 at 4.0 eV and 5.0 at 5.6 eV.", "Light of 589 nm lies above the direct gap, so the index there is the real part of a complex one, which we haven't tested and which can change fast with the wavelength. The mean index doesn't rise from 656 nm to 486, where it is 2.77 and 2.36, so it has no Abbe number.", "Sunlight (AM1.5G) offers 33.8 mA/cm² above the band gap of 1.38 eV, of which a film 500 nm thick on a mirror, with no reflection at its front, absorbs 22.2 by direct transitions. With only the radiative loss of a perfect absorber with that gap, a film's efficiency would be 21.8%. That is as uncertain as the absorption near the edge.", "The shift exceeds the gap that it corrects, so the strength of the absorption near the edge is uncertain. Where that absorption is strong, the index is uncertain too, even at long wavelengths. In a magnet one shift for all transitions is crude, and those within an ion's own shell, which colour many such crystals, are missing. With Np, spin–orbit coupling could lower the edge by anything from almost nothing to about 1.2 eV, and no value from this spectrum is corrected for that. If p, d or f levels of Np form a band edge, spin–orbit coupling mixes them, which can brighten a weak or forbidden transition, though not one that parity forbids, and can shrink the spread between polarisations. r²SCAN+rVV10 misplaces the f levels of Np, so the transitions from or to them are unreliable."]}, "run_times": {"this_property": ["HSE06 single point with band energies, 2 runs (24 atoms, 12 k-points, bands at 5 k-points, spin-polarised): 37 to 63 min each on 32 vCPUs (Intel Xeon).", "PBEsol+U single point, 2 runs (24 atoms, 4 k-points, spin-polarised): 62 to 96 s each on 4 vCPUs (Intel Xeon).", "PBEsol+U search for the lowest filling of the orbitals (24 atoms, 4 k-points, spin-polarised, light settings): 13 min on 4 vCPUs (Intel Xeon).", "r²SCAN+rVV10 single point with independent-particle optics, 2 runs (24 atoms, 75 k-points, spin-polarised): 6.4 min (1 k-point for the optics, 82 empty bands) and 70 min (167 empty bands, k·p interpolation between the k-points) on 16 vCPUs (Intel Xeon).", "Together these used 75 vCPU-hours."]}}